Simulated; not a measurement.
{"formula": "TiBe12", "space_group": "I4/mmm", "property": "Bader charges", "method": {"name": "r²SCAN, with Bader's analysis of the density", "program": "our DFT code", "known_error": "In our tests on over 100 crystals, our DFT code's and VASP's mean charges of an element differed by 0.01 e in the median, and by about 0.3 e at most, in perchlorates, where our DFT code's match a calculation with all the electrons."}, "notes": ["Sites are numbered by element in the order of the structure's list, and are given only where an element's atoms differ by 0.05 e or more.", "A Bader charge is not an oxidation state: in a salt it's usually smaller, and in an alloy it also counts how the atoms share the space.", "Our own script averages the atoms' charges, and gives any maximum of the density on a bond between two like atoms of a non-metal or metalloid to those atoms.", "Electrons between the atoms, as in an electride, count as an atom's unless the density has a maximum there."], "structure": {"cell": {"a": 7.321, "c": 4.151}, "sites": [["Ti", "2a", 0, 0, 0], ["Be", "8f", 0.25, 0.25, 0.25], ["Be", "8i", 0.3512, 0, 0], ["Be", "8j", 0.2829, 0.5, 0]], "relaxed_in": "r²SCAN", "starting_structure": "a calculated one from the Materials Project"}, "values": {"mean_charges_e": {"Ti": 1.3, "Be": 0.93}, "charges_of_unlike_sites_e": {"Be1": 1.11, "Be2": 0.79, "Be3": 0.88}, "mean_basin_volumes_Å3": {"Ti": 10.2, "Be": 4.5}, "electrons_outside_the_atoms_per_formula_unit": 12.44}, "ground_state": {"method": "r²SCAN", "program": "our DFT code", "energy_above_hull_meV_per_atom": 0, "magnetic_order": "none"}, "notes_on_the_results": {"notes": ["The density has maxima away from the nuclei, whose 12.44 electrons per formula unit belong to no atom.", "The basins leave out 42% of the cell, where the density is under 0.001 electrons per bohr³ or belongs to no atom."]}, "run_times": {"this_property": ["Our DFT code, r²SCAN single point with Bader charges (13 atoms, 768 k-points): 78 s on 4 vCPUs (AMD EPYC)."]}}